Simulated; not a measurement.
{"formula": "Cs2Hg3Br8", "space_group": "C2/m", "property": "Bader charges", "method": {"name": "r²SCAN+rVV10, with Bader's analysis of the density", "program": "our DFT code", "known_error": "In our tests on over 100 crystals, our DFT code's and VASP's mean charges of an element differed by 0.01 e in the median, and by about 0.3 e at most, in perchlorates, where our DFT code's match a calculation with all the electrons."}, "notes": ["Sites are numbered by element in the order of the structure's list, and are given only where an element's atoms differ by 0.05 e or more.", "A Bader charge is not an oxidation state: in a salt it's usually smaller, and in an alloy it also counts how the atoms share the space.", "Our own script averages the atoms' charges, and gives any maximum of the density on a bond between two like atoms of a non-metal or metalloid to those atoms.", "The values leave out spin–orbit coupling.", "The remaining notes are on the crystal's structure and ground state.", "The gap of a halide in r²SCAN+rVV10 is typically 25 to 35% too narrow, by our tests."], "caution": "The crystal's structure or ground state is in some doubt; see the notes after the results.", "structure": {"cell": {"a": 16.16, "b": 10.952, "c": 6.028, "beta": 108.43}, "sites": [["Cs", "4i", 0.2672, 0, 0.9946], ["Hg", "2a", 0, 0, 0], ["Hg", "4h", 0, 0.3138, 0.5], ["Br", "4i", 0.1184, 0, 0.3788], ["Br", "4i", 0.4006, 0, 0.6124], ["Br", "8j", 0.1005, 0.2316, 0.8856]], "relaxed_in": "r²SCAN+rVV10", "starting_structure": "a calculated one from the Alexandria database"}, "values": {"mean_charges_e": {"Cs": 0.86, "Hg": 0.72, "Br": -0.48}, "charges_of_unlike_sites_e": {"Br1": -0.44, "Br2": -0.54, "Br3": -0.48}, "mean_basin_volumes_Å3": {"Cs": 38.2, "Hg": 25.3, "Br": 39.6}}, "ground_state": {"method": "r²SCAN+rVV10", "program": "our DFT code", "energy_above_hull_meV_per_atom": 43, "magnetic_order": "none"}, "notes_on_the_results": {"notes": ["The basins leave out 7% of the cell, where the density is under 0.001 electrons per bohr³.", "The remaining notes are on the crystal's structure and ground state.", "The crystal's relaxation moved far from the starting structure.", "Another structure of this formula, one built by analogy with a form of Cs₂Hg₃I₈, in space group Cm, lies 13 meV per atom below the crystal."]}, "run_times": {"this_property": ["Our DFT code, r²SCAN+rVV10 single point with Bader charges (13 atoms, 75 k-points): 10 s on 16 vCPUs (AMD EPYC)."]}}